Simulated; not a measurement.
{"formula": "TaSeO5", "space_group": "P1", "property": "Seebeck coefficient against doping and temperature", "of": {"carriers": "electrons"}, "method": {"name": "Boltzmann equation at a constant relaxation time, on r²SCAN's bands with spin–orbit coupling", "program": "The DFT code and BoltzTraP2 26.3.1", "known_error": "In our only tests with gaps over 1 eV in r²SCAN, on three oxides and TiCoSb, whose gaps reach 2.2 eV, it fell short of all 14 measured coefficients, typically by a third."}, "notes": ["BoltzTraP2 interpolated the bands from 301 k-points that symmetry leaves distinct, and misses further points near the edges by about 1 meV.", "Each mass is that of one parabolic band with as many electrons and the same conductivity or Seebeck coefficient.", "The values without an axis are for grains of all orientations side by side. In so low a symmetry the axes are the conductivity's principal ones, which are found anew at each doping and temperature.", "While one sign of carrier conducts, the coefficient depends on how the relaxation time changes with energy, and not on its length. The second set of values has scattering in proportion to the density of states, which in doped crystals missed measurements by more, nearly always falling short, and sometimes had the wrong sign.", "The highest power factor is sought among the dopings of 10¹⁷ to 10²¹ per cm³ that give the coefficient the carriers' own sign, and leave the Fermi level within 0.5 eV of the gap.", "Doping only moves the Fermi level in the static crystal's bands, which is crude at 10²¹ per cm³. Phonon drag and polarons are left out, and whether the crystal can be so doped or so heated isn't calculated.", "The remaining notes are on the crystal's structure and ground state.", "In a wide-gap oxide of Ti, V, Nb, Ta, Mo or W, the gap in r²SCAN is typically 0 to 15% below the measured edge of absorption, by our tests."], "values": {"net_doping_per_cm3": [1e+18, 1e+19, 1e+20, 1e+21], "seebeck_coefficient_microvolt_per_K": {"300 K": [-547, -352, -178, -55], "600 K": [-658, -460, -268, -99], "900 K": [-709, -511, -315, -129]}, "seebeck_coefficient_with_scattering_by_density_of_states_microvolt_per_K": {"300 K": [-466, -271, -100, -18], "600 K": [-573, -376, -187, -42], "900 K": [-635, -437, -243, -71]}, "seebeck_coefficient_by_axis_microvolt_per_K": {"best conducting": {"300 K": [-553, -358, -184, -56], "600 K": [-662, -464, -271, -97], "900 K": [-708, -510, -313, -124]}, "second": {"300 K": [-544, -349, -175, -49], "600 K": [-651, -453, -260, -94], "900 K": [-703, -505, -309, -129]}, "third": {"300 K": [-533, -337, -162, -62], "600 K": [-653, -455, -266, -113], "900 K": [-719, -521, -326, -148]}}, "conductivity_over_relaxation_time_1e18_per_ohm_m_s": {"300 K": [0.022, 0.22, 2.1, 16], "600 K": [0.018, 0.18, 1.7, 13], "900 K": [0.014, 0.14, 1.4, 11]}, "conductivity_over_relaxation_time_by_axis_1e18_per_ohm_m_s": {"best conducting": {"300 K": [0.037, 0.37, 3.6, 29], "600 K": [0.032, 0.31, 3.1, 24], "900 K": [0.025, 0.25, 2.4, 20]}, "second": {"300 K": [0.017, 0.17, 1.6, 11], "600 K": [0.013, 0.13, 1.3, 9.4], "900 K": [0.01, 0.1, 0.98, 7.7]}, "third": {"300 K": [0.013, 0.12, 1.1, 7.0], "600 K": [0.0093, 0.092, 0.87, 6.6], "900 K": [0.0074, 0.074, 0.72, 5.9]}}, "fermi_level_above_the_conduction_band_bottom_eV": {"300 K": [-0.1, -0.03, 0.04, 0.18], "600 K": [-0.26, -0.14, -0.02, 0.16], "900 K": [-0.46, -0.28, -0.09, 0.12]}, "conductivity_mass_in_electron_masses": {"300 K": [1.3, 1.3, 1.3, 1.8], "600 K": [1.6, 1.6, 1.6, 2.1], "900 K": [2.0, 2.0, 2.0, 2.5]}, "seebeck_mass_in_electron_masses": {"300 K": [1.5, 1.5, 1.7, 1.9], "600 K": [1.8, 1.8, 1.8, 1.8], "900 K": [1.8, 1.8, 1.8, 1.7]}, "highest_power_factor_over_relaxation_time_1e10_W_per_m_K2_s": {"300 K": 7.8, "600 K": 17, "900 K": 21}, "doping_at_that_power_factor_per_cm3": {"300 K": 3e+20, "600 K": 4e+20, "900 K": 5e+20}, "seebeck_coefficient_at_that_power_factor_microvolt_per_K": {"300 K": -117, "600 K": -162, "900 K": -180}, "gap_of_these_bands_eV": 3.59}, "structure": {"cell": {"a": 5.283, "b": 6.853, "c": 7.199, "alpha": 104.32, "beta": 111.78, "gamma": 104.52}, "sites": [["Ta", "1a", 0, 0, 0], ["Ta", "1a", 0.4033, 0.5065, 0.5097], ["Se", "1a", 0.4036, 0.1203, 0.7352], ["Se", "1a", 0.5758, 0.8408, 0.2468], ["O", "1a", 0.1109, 0.5727, 0.5155], ["O", "1a", 0.2239, 0.1607, 0.8874], ["O", "1a", 0.229, 0.2152, 0.2868], ["O", "1a", 0.272, 0.833, 0.0527], ["O", "1a", 0.5104, 0.3721, 0.7348], ["O", "1a", 0.4649, 0.6073, 0.276], ["O", "1a", 0.7304, 0.053, 0.4652], ["O", "1a", 0.7217, 0.1501, 0.9455], ["O", "1a", 0.7427, 0.7656, 0.7288], ["O", "1a", 0.789, 0.8129, 0.1313]], "relaxed_in": "r²SCAN", "starting_structure": "a calculated one from the Alexandria database"}, "ground_state": {"method": "r²SCAN", "program": "dft", "energy_above_hull_meV_per_atom": 88, "magnetic_order": "none"}, "notes_on_the_results": {"notes": ["The bands have a gap of 3.59 eV, against a gap of 3.66 eV without spin–orbit coupling.", "Within 0.3 eV of their bottom, the conduction bands have minima at a point near k = (0.01, 0.2, −0.35) (2 valleys, in one spin–orbit branch). Here k is in the reciprocal axes of the conventional cell. Valleys with a barrier of under 15 meV between them count as one. Where the coupling parts the spins, a valley that is named for a point may lie beside it."]}, "run_times": {"this_property": ["r²SCAN+SOC single point with band energies, 3 runs (14 atoms, 48 k-points): from 16 s (bands at 7 k-points) to 64 s (bands at 228 k-points) on 16 vCPUs (Intel Xeon), summing to 2.1 min.", "BoltzTraP2, band interpolation and Boltzmann transport (14 atoms, 24 bands, 301 irreducible k-points): 21 s on 4 vCPUs (Intel Xeon).", "BoltzTraP2, band interpolation and search for valleys (14 atoms, 24 bands, 301 irreducible k-points): 4 s on 4 vCPUs (Intel Xeon).", "Together these used 35 vCPU-minutes."]}}